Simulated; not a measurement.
{"formula": "C14H14CoN2O8", "space_group": "P-1", "property": "surface energy and band edges", "of": {"face": "(1 0 -1)", "terminations": ["H (out of CH2), with H at 0.51 Å, CHO at 1.00 Å, CH (out of CH2) at 1.32 Å, HO at 1.63 Å, CN at 1.96 Å, C3O at 2.27 Å, CH2 at 2.63 Å, C (out of CH2) at 2.95 Å and O at 3.16 Å beneath it as cut", "2 H (out of CH2), with O at 0.53 Å, H (out of CH2) at 1.64 Å, H at 2.14 Å, Co at 2.29 Å, CHO at 2.63 Å, CH (out of CH2) at 2.95 Å and HO at 3.26 Å beneath it as cut"]}, "method": {"name": "r²SCAN+rVV10 on a slab", "program": "dft"}, "notes": ["The cut isn't flat, but goes round some atoms.", "The cut breaks 2.5 Co–O (2.06 to 2.07 Å) bonds per nm², besides 2.5 H···O (1.65 to 1.72 Å) hydrogen bonds, for the two new faces together.", "The slab's two sides differ, so its energy and stress are their means, and any pair of numbers is in the order of the terminations.", "The slab is bare and stoichiometric. A learned potential (PET-OMat) chose its cut.", "The remaining notes are on the crystal's structure and ground state.", "Without a U, the gap in r²SCAN+rVV10 of a compound with moments on an open d shell can be several times too narrow.", "r²SCAN+rVV10 can choose the wrong magnetic order, or give one to a crystal that really has none."], "caution": "Some of these results are doubtful; see the notes after them.", "values": {"mean_surface_energy_J_per_m2": null, "ionisation_energy_eV": null, "electron_affinity_eV": null}, "structure": {"cell": {"a": 5.237, "b": 6.962, "c": 9.707, "alpha": 88.4, "beta": 83.15, "gamma": 75.44}, "sites": [["N", "2i", 0.1347, 0.3206, 0.8308], ["H", "2i", 0.2468, 0.5357, 0.0933], ["H", "2i", 0.2788, 0.0094, 0.4349], ["H", "2i", 0.3565, 0.3908, 0.3224], ["H", "2i", 0.3803, 0.8152, 0.8454], ["H", "2i", 0.446, 0.3125, 0.5113], ["H", "2i", 0.5177, 0.1861, 0.7498], ["H", "2i", 0.4761, 0.197, 0.0152], ["Co", "1a", 0, 0, 0], ["C", "2i", 0.0316, 0.4681, 0.5699], ["C", "2i", 0.0552, 0.9374, 0.691], ["C", "2i", 0.0677, 0.0183, 0.4405], ["C", "2i", 0.1058, 0.5592, 0.1856], ["C", "2i", 0.1599, 0.4845, 0.3143], ["C", "2i", 0.2843, 0.3548, 0.5942], ["C", "2i", 0.3318, 0.2823, 0.7244], ["O", "2i", 0.1033, 0.0117, 0.1988], ["O", "2i", 0.1749, 0.2317, 0.9515], ["O", "2i", 0.3009, 0.8609, 0.6857], ["O", "2i", 0.3609, 0.7941, 0.9475]], "relaxed_in": "r²SCAN+rVV10", "starting_structure": "a measured one from the Crystallography Open Database", "slab": {"atoms": 234, "thickness_A": 25.6, "surface_cell": {"a": 6.96, "b": 11.57, "gamma": 82.1}}}, "ground_state": {"method": "r²SCAN+rVV10", "program": "dft", "energy_above_hull_meV_per_atom": 268, "magnetic_order": "antiferromagnetic"}, "notes_on_the_results": {"notes": ["As cut, the slab seems to have an electric field inside, from a polar cut or from charge that passes between its sides, and it wasn't relaxed. Another termination of this face needn't have one. Such a field tilts a slab's levels, and makes its energy depend on its thickness. So its figures are unreliable, and none is given as a value.", "The remaining notes are on the crystal's structure and ground state.", "Its volume ends 6% smaller than in the measured structure from which it began. The calculation leaves out thermal and zero-point expansion."], "on_the_method": {"known_error": "None applies, since it gives no value."}}, "run_times": {"this_property": ["The learned potential PET-OMat, first guess at the structure, which DFT may not use (78 atoms): 32 s on 4 vCPUs (AMD EPYC).", "The learned potential PET-OMat, screening and relaxations of candidate slabs, 8 runs: from 7 s (at most 96 atoms) to 18 min (at most 200 atoms, 5 faces) on 16 vCPUs (AMD EPYC), summing to 43 min.", "r²SCAN+rVV10 single point, 16 runs (spin-polarised): from 44 s (78 atoms, 63 k-points) to 17 min (234 atoms, 15 k-points, cell with vacuum) on 16 vCPUs (AMD EPYC), summing to 97 min.", "r²SCAN+rVV10 single point, 3 runs (234 atoms, spin-polarised, cell with vacuum): from 16 min to 22 min (both of those: 40 k-points) on 32 vCPUs, summing to 56 min.", "r²SCAN+rVV10 relaxation in a fixed cell, 2 runs (12 k-points, spin-polarised, cell with vacuum): 7.0 min (156 atoms, 13 steps) and 11 min (234 atoms, 8 steps) on 16 vCPUs (AMD EPYC).", "r²SCAN+rVV10 single point with band energies, 3 runs (spin-polarised): from 20 s (78 atoms, 12 k-points, bands at 1 k-point) to 12 min (234 atoms, 15 k-points, bands at 17 k-points, cell with vacuum) on 16 vCPUs (AMD EPYC), summing to 13 min.", "HSE06 single point with band energies (78 atoms, 12 k-points, bands at 2 k-points, spin-polarised): 2.4 min on 32 vCPUs (AMD EPYC).", "HSE06 single point (156 atoms, 6 k-points, spin-polarised, cell with vacuum): 16 min on 16 vCPUs (AMD EPYC).", "Together these used 81 vCPU-hours.", "These runs were for 5 cuts of its faces together."]}}